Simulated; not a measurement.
{"formula": "Ta3WMo", "space_group": "C2/m", "property": "relaxed structure and formation energy", "method": {"name": "r²SCAN", "program": "dft", "known_error": "On alloys and other crystals with few anions or none in our tests, it missed measured formation enthalpies by 0.05 eV per atom and volumes by 1.5% on average. Its competing phases and elements may have used one too. Put on one zero, their energies agreed within 0.13 meV per atom in nine of ten, but about one magnetic run in fifty ended in another state."}, "notes": ["A learned potential took the relaxation's first steps, and DFT finished it. No distortion of lower symmetry was looked for, except any that an order of spins or orbitals brings, so the crystal may be unstable against one.", "The values with spin–orbit coupling rest on a further run, with no atom moved. All the others leave it out.", "The hull is built from a list of measured and predicted phases of these elements, in the same method. Most of those were relaxed by a learned potential and then loosely by DFT, which in a few left the potential's cell as it was.", "In our tests the cohesive energies of 22 transition metals missed by 0.4 eV per atom on average, and a compound carries its elements' errors in proportion.", "The states at the Fermi level are averaged over about 0.1 eV.", "A label such as Ta1 counts that element's sites, in the structure's order.", "The formation energy is relative to bcc Ta, bcc W and bcc Mo.", "Our list of phases has no other structure of this formula, so none was compared."], "structure": {"cell": {"a": 13.313, "b": 4.563, "c": 5.648, "beta": 97.82}, "sites": [["Ta", "4i", 0.0063, 0, 0.2514], ["Ta", "4i", 0.2017, 0, 0.6501], ["Ta", "4i", 0.3948, 0, 0.0451], ["W", "4i", 0.4037, 0, 0.5459], ["Mo", "4i", 0.1993, 0, 0.1515]], "relaxed_in": "r²SCAN", "before_relaxation": {"source": "a calculated one from the Alexandria database", "space_group": "C2/m", "cell": {"a": 13.39, "b": 4.593, "c": 5.652, "beta": 97.82}, "sites": [["Ta", "4i", 0.0058, 0, 0.2513], ["Ta", "4i", 0.2017, 0, 0.6501], ["Ta", "4i", 0.3951, 0, 0.0452], ["W", "4i", 0.4033, 0, 0.546], ["Mo", "4i", 0.1995, 0, 0.1514]]}}, "values": {"formation_energy_eV_per_atom": -0.14, "energy_above_hull_meV_per_atom": 0, "cohesive_energy_eV_per_atom": 7.63, "band_gap_eV": 0.0, "states_at_fermi_level_per_eV_per_atom": 0.76, "unenhanced_sommerfeld_coefficient_mJ_per_K2_per_mol_of_atoms": 1.78, "density_g_per_cm3": 16.07, "volume_Å3_per_atom": 17.0, "magnetic_order": "none", "formation_energy_with_spin_orbit_eV_per_atom": -0.141, "band_gap_with_spin_orbit_eV": 0.0, "states_at_fermi_level_with_spin_orbit_per_eV_per_atom": 0.76, "dimensions_of_bonding": 3, "is_polar": false, "nearest_neighbours_Å": {"W–W": 2.68, "Ta–Mo": 2.71}, "neighbours": {"Ta1": "2 Mo at 2.71 and 3.31 Å, 4 W (2 at 2.75 and 2 at 3.23 Å) and 8 Ta at 2.82 to 3.22 Å", "Ta2": "4 Mo (2 at 2.79, 1 at 2.81 and 1 at 2.84 Å), 3 W (2 at 2.82 and 1 at 2.83 Å) and 7 Ta at 2.90 to 3.23 Å", "Ta3": "3 Mo (1 at 2.75 and 2 at 2.76 Å), 3 W (1 at 2.82, 1 at 2.84 and 1 at 3.29 Å) and 8 Ta at 2.88 to 3.23 Å", "W": "1 W at 2.68 Å, 10 Ta (7 at 2.75 to 2.84 and 3 at 3.23 to 3.29 Å) and 3 Mo (2 at 3.26 and 1 at 3.27 Å)", "Mo": "9 Ta (8 at 2.71 to 2.84 and 1 at 3.31 Å), 2 Mo at 3.25 Å and 3 W (2 at 3.26 and 1 at 3.27 Å)"}, "lowest_mixture_of_other_formulas": [{"formula": "Ta2Mo", "space_group": "I4/mmm", "share_of_atoms": 0.6, "formation_energy_eV_per_atom": -0.158, "structure_is_from": "Alexandria"}, {"formula": "TaW", "space_group": "Imma", "share_of_atoms": 0.4, "formation_energy_eV_per_atom": -0.107, "structure_is_from": "OQMD"}], "energy_above_that_mixture_meV_per_atom": -2}, "notes_on_the_results": {"notes": ["The relaxed crystal is itself among the listed phases, one from Alexandria.", "No lower state came from starting with parallel or opposed spins."]}, "run_times": {"relaxation_and_ground_state": ["The learned potential PET-MAD, first guess at the structure, which DFT may not use (10 atoms): 13 s on 4 vCPUs (AMD EPYC).", "r²SCAN single point, 4 runs (10 atoms): from 13 s (50 k-points, spin-polarised) to 17 s (192 k-points, light settings) on 4 vCPUs (AMD EPYC), summing to 59 s.", "r²SCAN single point, 18 runs: from 8 s (10 atoms, 192 k-points, spin-polarised, light settings) to 18 s (20 atoms, 108 k-points, spin-polarised, light settings) on 16 vCPUs (AMD EPYC), summing to 3.8 min.", "r²SCAN relaxation, 2 runs (10 atoms, 6 steps): 13 s (240 k-points) and 26 s (576 k-points) on 16 vCPUs (AMD EPYC).", "r²SCAN single point with band energies (10 atoms, 270 k-points, bands at 341 k-points): 13 s on 16 vCPUs (AMD EPYC).", "r²SCAN single point with density of states (10 atoms, 135 k-points, 1,080-point k-mesh for the density of states): 9 s on 16 vCPUs (AMD EPYC).", "r²SCAN+SOC single point with density of states (10 atoms, 135 k-points, 1,080-point k-mesh for the density of states): 43 s on 16 vCPUs (AMD EPYC).", "Together these used 93 vCPU-minutes."]}}